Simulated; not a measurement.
{"subject": "SiGe with S on 3.12% of the Si sites (7.3×10²⁰ cm⁻³)", "series": ["Dopants on 3.12% of the Si sites of SiGe (7.3×10²⁰ cm⁻³)", "S on Si in SiGe"], "host": {"name": "SiGe", "space_group": "F-43m", "conventional_vectors_ang": {"a": [5.547, 0.0, 0.0], "b": [0.0, 5.547, 0.0], "c": [0.0, 0.0, 5.547]}, "about": "Its lattice was relaxed beforehand in our DFT code, with r²SCAN. It's an ordered model of an alloy whose real crystals are usually disordered.", "conduction_edge_at": "0.83 of the way from Γ to X", "valence_edge_at": "Γ"}, "cell": {"about": "One neutral dopant in a periodic cell with the undoped lattice, so the dopants form an ordered array, all of them substitutional, with no pairs, clusters or compensating defects. It doesn't show whether so much can be dissolved, or how much of it would be active in a real sample. In particular, one neutral dopant can't form a negative DX centre by taking another's electron.", "formula": "Ge32Si31S", "nearest_dopants_apart_ang": 11.1, "vectors_ang": [[11.094, 0.0, 0.0], [0.0, 11.094, 0.0], [0.0, 0.0, 11.094]]}, "structure": {"method": "r²SCAN in VASP 6.6.1 (our patched build), on a k-mesh of 3×3×3, through Γ, with our own optimiser. PBEsol first relaxed 6 starts with no symmetry in a cell of 64 atoms: the dopant on its site, with its neighbours moved out or in, with a bond broken in either of two ways, and shaken. r²SCAN then relaxed the lowest few there, each with the symmetry that it nearly had, and the best once more with no symmetry and a bond stretched. A form with less symmetry is taken only if it's lower by about 0.03 eV. In r²SCAN, a dopant whose valence differs from the replaced atom's began with a moment, and unless one is given lost it, or was lower without it. A hybrid's own relaxation, which wasn't run, might trap a carrier that this leaves free.", "known_error": "The search can miss a lower form for a dopant with two or more spare electrons. ", "site": "Si site, beside 4 Ge", "point_group": "-43m", "keeps_the_site's_symmetry": true, "dopant's_move_ang": 0.0, "bonds_ang": ["Ge 2.527", "Ge 2.527", "Ge 2.527", "Ge 2.527"], "the_replaced_atom's_bonds_ang": ["Ge 2.402", "Ge 2.402", "Ge 2.402", "Ge 2.402"], "atoms_near_the_dopant_ang": ["S 0.000 0.000 0.000", "Ge -1.459 -1.459 -1.459", "Ge -1.459 1.459 1.459", "Ge 1.459 -1.459 1.459", "Ge 1.459 1.459 -1.459", "Si 0.014 2.780 2.780", "Si -0.014 2.780 -2.780", "Si -0.014 -2.780 2.780", "Si 0.014 -2.780 -2.780", "Si 2.780 0.014 2.780", "Si 2.780 -0.014 -2.780", "Si 2.780 2.780 0.014", "Si 2.780 -2.780 -0.014", "Si -2.780 -0.014 2.780", "Si -2.780 0.014 -2.780", "Si -2.780 2.780 -0.014", "Si -2.780 -2.780 0.014"], "other_forms": [{"energy_over_it_eV": 0.19, "site": "Si site, beside 4 Ge", "point_group": "3m", "keeps_the_site's_symmetry": false, "dopant's_move_ang": 1.0, "bonds_ang": ["Ge 2.383", "Ge 2.383", "Ge 2.383", "Ge 3.177"]}], "notes": ["Another site or form lies close, and the other methods might prefer it."]}, "lattice_strain": {"method": "r²SCAN in VASP 6.6.1 (our patched build): the doped cell's stress, less the undoped cell's and corrected for the plane waves' cutoff and the forces left on its atoms, over the host's stiffness. This is the strain that would free the cell, to first order, averaged over the dopant's orientations. It includes the free carriers' own effect. The bands below are at the undoped lattice, and the gap's further change is the undoped host's under this strain, in r²SCAN.", "known_error": "Against measured lattices, for 17 dopants in Si, Ge, diamond, GaAs, GaSb and two oxides, the median error in the strain over the dopants' density was 0.25 Å³, or 9%, with every sign right, which passed our check. In those oxides, Nb's in SrTiO₃ was 1% too large, and Sn's in In₂O₃ 37% too small. It has no layered host.", "mean_linear_strain_percent": 0.083, "linear_strain_over_the_dopants'_density_ang3": 1.13, "gap's_further_change_eV": 0.004}, "bands": {"method": "Each method is a self-consistent run in VASP 6.6.1 (our patched build) on the structure above, with a Gaussian smearing of 0.08 eV and no spin–orbit coupling. Our own script unfolds its orbitals by projecting them on the host's Bloch states. A doped cell's band edge is where most of the weight of the host's edge state has gone, so the dopant's own states may lie in the gap beyond it. Where the dopant splits degenerate states, an edge or valley is the mean of those that fold onto one k-point of the cell. Changes are from the same cell with no dopant, and an edge's own shift is against the mean potential at the cores of the host's atoms beyond the dopant's neighbours. A share on an atom is that of the weight within all the atoms' spheres. Carriers count as free where over half of their orbital (or 35%, if that gives a whole number of them) lies on the host's few states nearest the edge, or nearly all on its nearest dozen, and the edge itself holds some. Two filled orbitals that share one such state evenly count as one. The plane waves reach 330 eV, with the PAW files Ge_GW, S_GW and Si_GW. Levels are from the doped cell's valence edge, and their ranges are over the k-points that were run. The dopant's own are the states with over a quarter of their weight on it, within the energies that were looked at. For these levels, an edge that isn't well defined is taken as the undoped cell's, aligned by the potential at the cores, or, in a cell with no free carriers or partly filled band, as its lowest empty level, if that is higher.", "known_error": "Which of a dopant's carriers are bound, and its own levels, weren't checked against measurements, and one dopant in a cell can't be a mixture of charge states. Mo on 6.25% of In₂O₃'s In sites has no free electrons here in HSE06, though measured Mo-doped films have 2 to 5×10²⁰ cm⁻³. In our tests on F in ZnO and Al in Si, a cutoff of 620 eV with finer grids moved the meta-GGAs' change of gap, Fermi level and mass by at most 1%. For Al in 54 atoms of Si, a finer k-mesh moved HSE06's by 3%, 1% and under 1%. The array's shape matters. For 147 dopants in two shapes of cell, scaled to one concentration, r²SCAN's change of gap differed by a median of 0.012 eV (28% of it), and for one in ten by over 0.04 eV, or more than its own size.", "HSE06, a screened hybrid": {"k_mesh": "2×2×2, shifted off Γ", "spin": "It was run without spin.", "outcome": "The dopant mixes so strongly with the host's conduction band that its electrons are neither clearly free nor clearly bound, so they are given no number, Fermi level or mass.", "undoped_gap_eV": 1.091, "conduction_edge": {"note": "It isn't well defined, since the dopant spreads its weight over levels that lie well apart.", "split_between": [{"shift_eV": -0.368, "weight_percent": 31}, {"shift_eV": 0.002, "weight_percent": 35}, {"shift_eV": 0.19, "weight_percent": 32}]}, "valence_edge": {"shift_eV": -0.101, "weight_kept_percent": 96, "on_the_dopant_percent": 1.7}, "gap_between_the_cell's_filled_and_empty_bands_at_the_k_points_run_eV": 0.173, "next_valleys": [{"band": "conduction", "at": "L", "from_the_edge_when_undoped_eV": 0.427, "change_eV": null}], "impurity_bands_in_the_gap": [{"range_at_its_few_k_points_eV": [0.39, 0.96], "on_the_dopant_percent": 13, "on_its_neighbours_percent": 42, "can_hold_electrons": 2}], "energies_looked_at_eV": [-1.2, 3.0], "notes": ["Its k-mesh is too coarse to give a wide band's mean level or filling, and may part one such band into several entries."]}, "r²SCAN, a meta-GGA": {"k_mesh": "6×6×6, shifted off Γ", "spin": "It was run without spin.", "outcome": "The dopant mixes so strongly with the host's conduction band that its electrons are neither clearly free nor clearly bound, so they are given no number, Fermi level or mass.", "undoped_gap_eV": 0.774, "conduction_edge": {"note": "It isn't well defined, since the dopant spreads its weight over levels that lie well apart.", "split_between": [{"shift_eV": -0.279, "weight_percent": 39}, {"shift_eV": 0.002, "weight_percent": 26}, {"shift_eV": 0.195, "weight_percent": 33}]}, "valence_edge": {"shift_eV": -0.103, "weight_kept_percent": 95, "on_the_dopant_percent": 1.9}, "gap_between_the_cell's_filled_and_empty_bands_at_the_k_points_run_eV": -0.068, "next_valleys": [{"band": "conduction", "at": "L", "from_the_edge_when_undoped_eV": 0.421, "change_eV": null}], "impurity_bands_in_the_gap": [{"mean_eV": 0.7, "range_eV": [0.21, 0.88], "filled_percent": 94, "on_the_dopant_percent": 13, "on_its_neighbours_percent": 42, "can_hold_electrons": 2}], "energies_looked_at_eV": [-1.1, 2.1], "notes": ["The cell's own gap is negative, as its filled and empty bands overlap."]}, "TASK, a meta-GGA made for band gaps": {"k_mesh": "6×6×6, shifted off Γ", "spin": "It was run without spin.", "outcome": "The dopant mixes so strongly with the host's conduction band that its electrons are neither clearly free nor clearly bound, so they are given no number, Fermi level or mass.", "undoped_gap_eV": 1.105, "conduction_edge": {"note": "It isn't well defined, since the dopant spreads its weight over levels that lie well apart.", "split_between": [{"shift_eV": -0.353, "weight_percent": 33}, {"shift_eV": -0.044, "weight_percent": 25}, {"shift_eV": 0.168, "weight_percent": 39}]}, "valence_edge": {"shift_eV": -0.109, "weight_kept_percent": 95, "on_the_dopant_percent": 1.9}, "gap_between_the_cell's_filled_and_empty_bands_at_the_k_points_run_eV": -0.021, "next_valleys": [{"band": "conduction", "at": "L", "from_the_edge_when_undoped_eV": 0.541, "change_eV": null}], "impurity_bands_in_the_gap": [{"mean_eV": 0.95, "range_eV": [0.48, 1.12], "filled_percent": 96, "on_the_dopant_percent": 13, "on_its_neighbours_percent": 44, "can_hold_electrons": 2}], "energies_looked_at_eV": [-1.1, 2.5], "notes": ["The cell's own gap is negative, as its filled and empty bands overlap."]}, "LAK, a meta-GGA made for gaps and bonding": {"k_mesh": "6×6×6, shifted off Γ", "spin": "It was run without spin.", "outcome": "The dopant mixes so strongly with the host's conduction band that its electrons are neither clearly free nor clearly bound, so they are given no number, Fermi level or mass.", "undoped_gap_eV": 1.112, "conduction_edge": {"note": "It isn't well defined, since the dopant spreads its weight over levels that lie well apart.", "split_between": [{"shift_eV": -0.328, "weight_percent": 32}, {"shift_eV": -0.027, "weight_percent": 29}, {"shift_eV": 0.171, "weight_percent": 37}]}, "valence_edge": {"shift_eV": -0.1, "weight_kept_percent": 96, "on_the_dopant_percent": 1.7}, "gap_between_the_cell's_filled_and_empty_bands_at_the_k_points_run_eV": -0.009, "next_valleys": [{"band": "conduction", "at": "L", "from_the_edge_when_undoped_eV": 0.451, "change_eV": null}], "impurity_bands_in_the_gap": [{"mean_eV": 0.97, "range_eV": [0.51, 1.13], "filled_percent": 97, "on_the_dopant_percent": 13, "on_its_neighbours_percent": 44, "can_hold_electrons": 2}], "energies_looked_at_eV": [-1.1, 2.4], "notes": ["The cell's own gap is negative, as its filled and empty bands overlap."]}}, "run_times": ["PBEsol relaxation of a doped cell in VASP, 6 runs (64 atoms): 243 to 337 s each on 8 vCPUs (AMD EPYC, Intel Xeon).", "r²SCAN relaxation of a doped cell in VASP, 3 runs (64 atoms): 412 to 569 s each on 16 vCPUs (AMD EPYC, Intel Xeon).", "r²SCAN relaxation of a doped cell in VASP (64 atoms): 811 s on 32 vCPUs (AMD EPYC).", "r²SCAN bands of the doped cell in VASP (64 atoms): 418 s on 16 vCPUs (AMD EPYC).", "r²SCAN stress of the doped cell in VASP (64 atoms): 629 s on 16 vCPUs (AMD EPYC).", "r²SCAN stress of the undoped cell in VASP (64 atoms): 574 s on 16 vCPUs (AMD EPYC).", "r²SCAN bands of the undoped cell in VASP (64 atoms): 427 s on 16 vCPUs (Intel Xeon).", "TASK bands of the doped cell in VASP (64 atoms): 495 s on 16 vCPUs (AMD EPYC).", "TASK bands of the undoped cell in VASP (64 atoms): 514 s on 16 vCPUs (AMD EPYC).", "LAK bands of the doped cell in VASP (64 atoms): 548 s on 16 vCPUs (AMD EPYC).", "LAK bands of the undoped cell in VASP (64 atoms): 354 s on 16 vCPUs (AMD EPYC).", "HSE06 bands of the doped cell in VASP (64 atoms): 1,125 s on 32 vCPUs (AMD EPYC).", "HSE06 bands of the undoped cell in VASP (64 atoms): 912 s on 32 vCPUs (AMD EPYC)."]}